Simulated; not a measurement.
{"formula": "Co2Rh3Ir3", "space_group": "Immm", "property": "band gap", "method": {"name": "HSE06, without phonons or spin–orbit coupling", "program": "dft", "known_error": "In our tests HSE06 closed several narrow gaps, of up to 0.3 eV, and an optical one of 0.75 eV. A zero can also be false where the real crystal has a lower symmetry."}, "notes": ["The remaining notes are on the crystal's structure and ground state.", "r²SCAN puts the magnetic metals Cr, Fe and Co too low in energy beside many of their compounds, so one that has been made can seem unstable, most of all where that element is among its competing phases.", "r²SCAN can give a metal moments that are too large, or that the real one lacks, and can choose the wrong order."], "values": {"band_gap_eV": 0.0}, "structure": {"cell": {"a": 3.804, "b": 3.811, "c": 14.638}, "sites": [["Co", "4i", 0, 0, 0.249], ["Rh", "2a", 0, 0, 0], ["Rh", "4j", 0.5, 0, 0.1298], ["Ir", "2c", 0.5, 0.5, 0], ["Ir", "4j", 0.5, 0, 0.3689]], "relaxed_in": "r²SCAN", "starting_structure": "a calculated one from the Alexandria database"}, "ground_state": {"method": "r²SCAN", "program": "dft", "energy_above_hull_meV_per_atom": 50, "band_gap_eV": 0.0, "band_gap_with_spin_orbit_eV": 0.0, "magnetic_order": "ferromagnetic"}, "notes_on_the_results": {"notes": ["Neither spin has a gap at the Fermi level in HSE06.", "HSE06's result is from a start with a U on the d or f orbitals (but none in the result), which ends 20 meV per atom below the usual start, with no atom moved."]}, "run_times": {"this_property": ["HSE06 single point with band energies, 2 runs (8 atoms, 147 k-points, bands at 13 k-points, spin-polarised): 55 to 56 s each on 16 vCPUs (AMD EPYC).", "HSE06 single point (8 atoms, 147 k-points, spin-polarised): 35 s on 16 vCPUs (AMD EPYC).", "Together these used 39 vCPU-minutes."]}}